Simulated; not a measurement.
{"formula": "NbN", "space_group": "Fm-3m", "property": "relaxed structure and ground state", "method": {"name": "LDA", "program": "dft", "in_general": "The crystal is relaxed with density functional theory in a plane-wave PAW code, using LDA, the local density approximation, with spin. DFT starts from a learned potential's guess (PET-MAD or PET-OMat) where that lies near the starting structure, and from the starting structure too where the guess goes far. A few collinear magnetic orders are tried wherever a moment survives, and the relaxation keeps the starting symmetry unless such an order lowers it. All this is at 0 K, for perfectly ordered crystals, without zero-point energy, spin–orbit coupling, a Hubbard U or long-range dispersion forces.", "caveats": ["Its PAW files were made for PBE, and in tests two programs' LDA formation energies typically differed by 0.01 eV per atom, and by 0.02 in oxides."]}, "structure": {"cell": {"a": 4.356}, "sites": [["Nb", "4a", 0, 0, 0], ["N", "4b", 0.5, 0.5, 0.5]], "relaxed_in": "LDA", "starting_structure": "a measured one from the Crystallography Open Database", "before_relaxation": {"space_group": "Fm-3m", "cell": {"a": 4.382}, "sites": [["Nb", "4a", 0, 0, 0], ["N", "4b", 0.5, 0.5, 0.5]]}}, "values": {"volume_Å3_per_atom": 10.33, "density_g_per_cm3": 8.59, "formation_energy_eV_per_atom": -1.369, "band_gap_eV": 0.0, "magnetic_order": "none"}, "measured": ["Measured at an unlisted temperature: a = 4.382 Å (Yen et al., Journal of Applied Physics 38, 2268, 1967; COD 1539407). The relaxed volume is 1.8% smaller."], "notes_on_the_results": {"notes": ["Relaxed NbN: space group Fm-3m, 2 atoms in the primitive cell, 10.33 Å³ per atom, 8.59 g/cm³", "Neighbours: Nb has 6 N at 2.18 Å and 12 Nb at 3.08 Å [NbN₆ octahedron]. N has 6 Nb at 2.18 Å.", "Formation energy: −1.369 eV per atom, from bcc Nb (space group Im-3m) and N₂ molecules.", "Magnetism: no moments. No lower state came from starting with parallel spins.", "Band gap (LDA): none, so it is a metal. The density of states at the Fermi level, averaged over about 0.1 eV, is 0.42 per eV per atom."]}, "run_times": {"this_calculation": ["LDA single point, 4 runs (2 atoms): from 1 s (14×14×14 k-mesh, light settings) to 2 s (14×14×14 k-mesh, spin-polarised, light settings) on 4 vCPUs (AMD EPYC), summing to 6 s.", "LDA relaxation, 2 runs (2 atoms, 4 steps): 7 s (16×16×16 k-mesh) and 9 s (22×22×22 k-mesh) on 4 vCPUs (AMD EPYC).", "LDA single point with band energies (2 atoms, 13×13×13 k-mesh, bands at 298 k-points): 2 s on 4 vCPUs (AMD EPYC).", "Together these used 96 vCPU-seconds."]}}